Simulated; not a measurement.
{"material": "amorphous SiO₂/largely crystalline HfO₂ with an oxide layer of 50% Ra and 50% Zr", "family": "dipole layers between amorphous silica and largely crystalline hafnia", "design": {"dopant": "Zr", "codopant": "Ra", "share": 50}, "added_cations_1e14_per_cm2": {"Ra": 3.63, "Zr": 3.63}, "method": "Learned potentials made this structure. NEP89 quenched the two films, and PET-MAD relaxed them, and then, with every mass set to 25 u, melted the middle of the stack at 5000 K, held it at 3200 K for 4.5 ps, cooled it to 1400 K in 9 ps and then to 100 K, and relaxed it. r²SCAN at 500 eV (PAW, Γ point, dipole correction) then relaxed it for up to 12 steps, towards 0.12 eV/Å. Atoms tagged 0 stayed where the potentials put them, and those tagged 2 moved as one body. The undoped stacks' and crystalline oxides' values were calculated beforehand in the DFT code, with the same PAW files. A threshold shift is the vacuum step of a blank, which is the same stack with a layer of HfO₂, less this stack's.", "check_against_measurements": "This method missed its check: for six elements, differences between mean shifts were 0.32 V off, where 0.25 was allowed and predicting no change gives 0.44. That supports a large change's direction, and not its size. The other quantities are unchecked. No measured shift was compared for Ra. No measured shift was compared for Zr.", "limits": "There is no silicon channel, gate metal or fixed charge, and the layer was put at the interface by hand. The potentials have no explicit long-range electrostatics. PET-MAD's energies favour large dipoles more than r²SCAN's do, so it probably exaggerates differences between layers. The slab's free faces can set its gap. The melt's height is fixed by an assumed volume for each oxide, which the added thickness mostly repeats.", "note": "This is one small glass. Its step scatters from glass to glass by 0.6 to 1.2 V, depending on the layer, so only the mean of many is a prediction. A state's shares are as the DFT code divides it among the atoms, and another division would give other shares.", "zero_of_the_shifts": "The blank only adds HfO₂ to HfO₂, which should shift nothing, yet its vacuum step lies 0.26 ± 0.05 V from that of the stack with no layer, for an unknown cause. So the zero of these shifts is unsure by about that much, and those from the blank were mostly more negative than the measured ones.", "threshold_shift_of_all_cells_V": {"mean": -0.737, "standard_error": 0.071, "cells": 128, "mean_from_the_stack_with_no_layer": -0.472}, "r2SCAN": {"vacuum_step_hafnia_less_silica_eV": -2.667, "slab_gap_eV": 3.474, "highest_filled_state_shares": {"Si": 0.01, "O": 0.93, "Hf": 0.01, "Zr": 0.04, "Ra": 0.01}, "lowest_empty_state_shares": {"Si": 0.0, "O": 0.4, "Hf": 0.6, "Zr": 0.0, "Ra": 0.0}, "threshold_shift_V": 1.067, "largest_force_left_eV_per_angstrom": 0.119, "dopants": {"Ra": {"effective_coordination_number": 6.12, "oxygen_bond_angstrom": 2.867, "share_of_its_oxygens_on_Si": 0.4, "share_of_its_oxygens_on_Hf": 0.5}, "Zr": {"effective_coordination_number": 5.14, "oxygen_bond_angstrom": 2.08, "share_of_its_oxygens_on_Si": 0.61, "share_of_its_oxygens_on_Hf": 0.28}}, "Si_O_Si_bridges": 42, "oxygens_on_one_Si": 12, "O_O_bonds": 0}, "structure_from_the_learned_potentials": {"cell_angstrom": [10.5, 10.5, 30.0], "elements": "Si Si Si Si O Si O O O O O O O O Si O Si O O O O Si Si O Si O Si Si O Si O Si O O Si O O Si Si O Si O O O Si O Si O O O O O O O O Si O O O Si O O O O O O Si O O O Si O O O O Hf Hf Hf O O Hf O Hf O Hf O O Hf O O Hf Hf O O Hf Hf O O Hf Hf O O O O Hf O O Hf O Hf O O Hf O O O O O O O Hf O O O O Hf Hf O O O O O Hf Hf O O O O O O O O Hf Hf Zr O Zr O O O Ra O O O O Ra O Zr O O Ra Ra Zr O", "tags": "10110101010010101001100110010000001010010001110011011111001011010101111012222222211112211112212111111122111221212121221211121121221112221212222211111111111111111111", "positions_angstrom": [[6.691, 6.861, 12.329], [0.029, 0.477, 6.395], [5.315, 9.318, 11.966], [1.378, 1.084, 10.119], [0.359, 4.674, 5.756], [9.323, 2.77, 11.22], [9.82, 3.483, 7.778], [9.356, 4.207, 11.986], [0.684, 6.24, 7.965], [7.851, 7.554, 11.374], [0.181, 1.954, 5.743], [3.672, 9.9, 8.047], [0.15, 7.327, 10.215], [10.15, 7.222, 5.767], [4.662, 3.851, 9.698], [7.643, 7.976, 5.845], [10.376, 5.994, 9.315], [6.54, 6.491, 7.643], [8.519, 3.264, 5.475], [6.816, 5.245, 12.166], [1.416, 8.553, 12.118], [5.299, 6.483, 8.654], [2.772, 0.63, 7.446], [2.436, 0.988, 11.342], [8.258, 9.143, 11.524], [7.267, 3.893, 7.697], [9.726, 9.904, 8.916], [2.007, 4.814, 10.966], [4.418, 3.445, 8.146], [9.18, 8.419, 6.271], [9.658, 9.838, 5.595], [4.358, 3.107, 6.576], [4.987, 6.878, 5.564], [2.139, 1.494, 8.674], [1.534, 3.886, 13.977], [1.559, 10.446, 6.603], [7.234, 6.983, 13.859], [0.732, 6.16, 6.335], [6.57, 6.749, 6.054], [5.195, 7.982, 9.209], [3.713, 6.039, 6.227], [9.44, 8.628, 7.89], [3.912, 6.239, 7.831], [5.582, 2.947, 10.65], [4.033, 9.085, 9.382], [2.475, 6.349, 11.061], [8.556, 4.02, 8.652], [9.779, 0.637, 7.839], [4.503, 9.95, 13.194], [10.236, 6.939, 13.469], [2.232, 6.563, 5.834], [0.19, 2.079, 10.694], [5.372, 5.335, 9.76], [9.426, 9.321, 12.64], [8.37, 3.094, 9.926], [0.227, 8.483, 13.224], [7.074, 5.351, 5.404], [8.817, 5.601, 8.975], [2.443, 4.63, 15.081], [9.993, 3.36, 6.166], [0.66, 4.771, 10.058], [4.692, 9.932, 10.606], [3.708, 4.437, 5.879], [0.598, 10.166, 9.762], [3.584, 1.677, 6.487], [1.736, 4.338, 12.456], [7.146, 3.866, 6.072], [3.175, 3.907, 10.35], [2.61, 8.482, 9.78], [8.585, 9.804, 10.078], [1.65, 7.708, 10.783], [5.812, 2.971, 5.842], [9.649, 3.362, 19.865], [0.66, 6.664, 24.543], [7.663, 6.664, 24.536], [4.163, 0.045, 23.066], [5.912, 2.71, 24.166], [7.662, 0.047, 23.067], [5.912, 4.18, 22.773], [9.415, 6.708, 22.58], [9.412, 2.709, 24.173], [2.508, 0.557, 18.855], [4.016, 9.574, 19.026], [9.374, 0.416, 18.761], [0.738, 9.823, 18.974], [5.914, 6.708, 22.58], [9.413, 4.18, 22.782], [2.562, 6.725, 20.313], [7.76, 3.694, 14.276], [4.115, 5.554, 20.971], [7.825, 9.453, 18.891], [7.663, 5.295, 23.063], [7.658, 3.857, 24.593], [0.627, 5.855, 20.819], [0.663, 5.297, 23.069], [9.038, 3.817, 15.925], [5.952, 10.424, 19.039], [9.783, 8.456, 19.425], [0.56, 4.538, 18.975], [2.658, 1.72, 20.49], [3.422, 7.628, 15.454], [3.506, 0.673, 15.104], [2.409, 1.46, 22.583], [2.411, 9.433, 22.782], [9.266, 1.526, 20.471], [0.641, 0.588, 20.811], [6.186, 5.39, 18.754], [0.66, 0.047, 23.069], [5.914, 1.457, 22.583], [5.861, 6.47, 20.385], [2.409, 6.711, 22.585], [7.349, 2.604, 20.209], [4.162, 5.296, 23.064], [4.258, 9.58, 17.118], [4.164, 6.662, 24.539], [8.815, 5.693, 15.698], [9.411, 9.432, 22.777], [4.163, 3.855, 24.591], [7.754, 3.284, 17.342], [5.913, 9.429, 22.776], [7.783, 4.198, 19.084], [7.745, 0.175, 20.938], [7.685, 5.445, 20.951], [0.662, 1.414, 24.544], [9.242, 5.694, 18.809], [9.216, 6.843, 20.456], [2.412, 2.709, 24.169], [1.331, 9.305, 17.194], [7.661, 9.106, 24.593], [0.659, 9.107, 24.594], [2.137, 8.64, 19.884], [2.047, 5.901, 18.598], [5.873, 1.321, 20.504], [2.411, 7.959, 24.17], [4.163, 9.104, 24.593], [0.662, 3.857, 24.596], [7.359, 8.912, 17.123], [7.662, 1.414, 24.542], [4.417, 2.52, 19.975], [4.162, 1.413, 24.538], [2.412, 4.182, 22.78], [9.412, 1.46, 22.586], [5.913, 7.958, 24.166], [9.411, 7.958, 24.166], [2.713, 9.372, 15.672], [6.882, 9.806, 12.156], [3.431, 1.281, 13.099], [1.922, 2.312, 14.01], [4.472, 7.676, 19.544], [8.261, 1.894, 12.108], [2.869, 2.689, 16.782], [0.254, 3.845, 17.13], [0.919, 9.072, 14.547], [4.127, 0.126, 20.958], [5.312, 7.679, 12.081], [5.851, 6.678, 16.231], [5.185, 2.256, 13.333], [8.817, 5.439, 13.493], [10.464, 4.127, 14.385], [1.832, 3.173, 19.529], [0.95, 6.596, 16.057], [6.386, 0.154, 15.171], [6.691, 3.15, 12.327], [7.376, 7.873, 20.108]]}, "structure_after_r2SCAN": {"cell_angstrom": [10.5, 10.5, 30.0], "elements": "Si Si Si Si O Si O O O O O O O O Si O Si O O O O Si Si O Si O Si Si O Si O Si O O Si O O Si Si O Si O O O Si O Si O O O O O O O O Si O O O Si O O O O O O Si O O O Si O O O O Hf Hf Hf O O Hf O Hf O Hf O O Hf O O Hf Hf O O Hf Hf O O Hf Hf O O O O Hf O O Hf O Hf O O Hf O O O O O O O Hf O O O O Hf Hf O O O O O Hf Hf O O O O O O O O Hf Hf Zr O Zr O O O Ra O O O O Ra O Zr O O Ra Ra Zr O", "tags": "10110101010010101001100110010000001010010001110011011111001011010101111012222222211112211112212111111122111221212121221211121121221112221212222211111111111111111111", "positions_angstrom": [[6.638, 6.788, 12.282], [0.029, 0.477, 6.395], [5.271, 9.262, 11.932], [1.362, 1.078, 10.11], [0.359, 4.674, 5.756], [9.284, 2.732, 11.203], [9.82, 3.483, 7.778], [9.324, 4.147, 12.002], [0.684, 6.24, 7.965], [7.794, 7.489, 11.325], [0.181, 1.954, 5.743], [3.672, 9.9, 8.047], [0.15, 7.329, 10.217], [10.15, 7.222, 5.767], [4.633, 3.858, 9.697], [7.643, 7.976, 5.845], [10.377, 5.994, 9.319], [6.54, 6.491, 7.643], [8.519, 3.264, 5.475], [6.77, 5.159, 12.173], [1.36, 8.529, 12.175], [5.299, 6.483, 8.654], [2.772, 0.63, 7.446], [2.41, 0.968, 11.339], [8.201, 9.082, 11.482], [7.267, 3.893, 7.697], [9.726, 9.904, 8.916], [1.969, 4.782, 11.022], [4.418, 3.445, 8.146], [9.18, 8.419, 6.271], [9.658, 9.838, 5.595], [4.358, 3.107, 6.576], [4.987, 6.878, 5.564], [2.139, 1.494, 8.674], [1.455, 3.744, 14.01], [1.559, 10.446, 6.603], [7.164, 6.926, 13.818], [0.732, 6.16, 6.335], [6.57, 6.749, 6.054], [5.192, 7.989, 9.19], [3.713, 6.039, 6.227], [9.44, 8.628, 7.89], [3.912, 6.239, 7.831], [5.533, 2.922, 10.639], [4.013, 9.069, 9.378], [2.408, 6.32, 11.203], [8.556, 4.02, 8.652], [9.779, 0.637, 7.839], [4.442, 9.85, 13.17], [10.146, 6.854, 13.458], [2.232, 6.563, 5.834], [0.164, 2.06, 10.676], [5.364, 5.335, 9.764], [9.361, 9.245, 12.599], [8.356, 3.082, 9.909], [0.122, 8.408, 13.229], [7.074, 5.351, 5.404], [8.817, 5.601, 8.975], [2.362, 4.457, 15.131], [9.993, 3.36, 6.166], [0.633, 4.773, 10.093], [4.662, 9.929, 10.593], [3.708, 4.437, 5.879], [0.601, 10.149, 9.757], [3.584, 1.677, 6.487], [1.712, 4.19, 12.485], [7.146, 3.866, 6.072], [3.146, 3.94, 10.339], [2.619, 8.429, 9.827], [8.566, 9.774, 10.061], [1.633, 7.688, 10.839], [5.812, 2.971, 5.842], [9.361, 3.048, 19.883], [0.366, 6.369, 24.584], [7.37, 6.369, 24.576], [3.87, -0.25, 23.106], [5.619, 2.415, 24.206], [7.369, -0.248, 23.108], [5.619, 3.885, 22.814], [9.121, 6.414, 22.621], [9.118, 2.414, 24.213], [2.22, 0.241, 18.881], [3.732, 9.24, 19.068], [9.111, 0.103, 18.811], [0.47, 9.488, 19.0], [5.62, 6.413, 22.621], [9.12, 3.886, 22.822], [2.284, 6.411, 20.349], [7.674, 3.518, 14.21], [3.834, 5.225, 21.022], [7.567, 9.135, 18.968], [7.37, 5.0, 23.103], [7.365, 3.562, 24.634], [0.342, 5.533, 20.88], [0.369, 5.002, 23.109], [8.877, 3.62, 15.857], [5.67, 10.07, 19.133], [9.502, 8.138, 19.504], [0.29, 4.228, 18.986], [2.357, 1.388, 20.51], [3.264, 7.529, 15.284], [3.397, 0.463, 15.155], [2.116, 1.166, 22.624], [2.118, 9.138, 22.822], [8.992, 1.216, 20.492], [0.359, 0.272, 20.874], [5.918, 5.059, 18.743], [0.367, -0.248, 23.109], [5.621, 1.162, 22.623], [5.576, 6.107, 20.374], [2.115, 6.417, 22.625], [7.061, 2.241, 20.093], [3.869, 5.001, 23.105], [4.035, 9.245, 17.19], [3.871, 6.367, 24.579], [8.612, 5.492, 15.686], [9.118, 9.137, 22.817], [3.87, 3.56, 24.632], [7.575, 3.033, 17.265], [5.62, 9.135, 22.817], [7.526, 3.874, 19.028], [7.468, -0.12, 21.005], [7.394, 5.097, 20.984], [0.368, 1.12, 24.584], [8.98, 5.382, 18.83], [8.929, 6.501, 20.479], [2.119, 2.414, 24.209], [1.116, 8.937, 17.274], [7.368, 8.811, 24.634], [0.366, 8.812, 24.635], [1.855, 8.323, 19.955], [1.776, 5.594, 18.648], [5.582, 1.001, 20.534], [2.118, 7.665, 24.21], [3.87, 8.809, 24.633], [0.369, 3.562, 24.636], [7.166, 8.663, 17.191], [7.369, 1.12, 24.583], [4.127, 2.169, 19.961], [3.868, 1.118, 24.578], [2.119, 3.887, 22.82], [9.118, 1.166, 22.627], [5.619, 7.663, 24.206], [9.118, 7.664, 24.207], [2.509, 9.191, 15.691], [6.831, 9.745, 12.124], [3.341, 1.153, 13.134], [1.816, 2.16, 14.066], [4.182, 7.339, 19.598], [8.21, 1.826, 12.042], [2.723, 2.525, 16.844], [0.05, 3.573, 17.145], [0.71, 9.019, 14.593], [3.836, -0.185, 21.017], [5.266, 7.618, 12.012], [5.682, 6.58, 16.15], [5.092, 2.131, 13.334], [8.722, 5.366, 13.49], [10.378, 4.035, 14.408], [1.536, 2.876, 19.622], [0.747, 6.386, 16.059], [6.14, -0.046, 15.23], [6.615, 3.029, 12.332], [7.087, 7.519, 20.132]]}, "run_times": ["melt and quench of 2 cells with the learned potential PET-MAD, 64 runs (164 atoms): 1,951 to 5,797 s each on 4 vCPUs (AMD EPYC, Intel Xeon).", "r²SCAN relaxation, 128 runs (164 atoms): 260 to 1,866 s each on 16 vCPUs (AMD EPYC, Intel Xeon).", "HSE06 single point, 4 runs (164 atoms): 632 to 1,075 s each on 16 vCPUs (AMD EPYC, Intel Xeon)."]}